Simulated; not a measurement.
{"material": "amorphous SiO₂/largely crystalline HfO₂ with an oxide layer of Tl, at 10.9×10¹⁴ cations/cm²", "family": "thinner and thicker dipole layers between amorphous silica and largely crystalline hafnia", "design": {"dopant": "Tl", "codopant": null, "share": 50, "cations": 12}, "added_cations_1e14_per_cm2": {"Tl": 10.88}, "method": "Learned potentials made this structure. NEP89 quenched the two films, and PET-MAD relaxed them, and then, with every mass set to 25 u, melted the middle of the stack at 5000 K, held it at 3200 K for 4.5 ps, cooled it to 1400 K in 9 ps and then to 100 K, and relaxed it. r²SCAN at 500 eV (PAW, Γ point, dipole correction) then relaxed it for up to 12 steps, towards 0.12 eV/Å. Atoms tagged 0 stayed where the potentials put them, and those tagged 2 moved as one body. The undoped stacks' and crystalline oxides' values were calculated beforehand in the DFT code, with the same PAW files. A threshold shift is the vacuum step of a blank, which is the same stack with a layer of HfO₂, less this stack's. The blank's layer has as many cations as this one. What HSE06 adds to the blank is taken from a blank with eight. No cell was tested for whether bonds still join the silica to the hafnia.", "check_against_measurements": "At this dose the method failed its check. With La, Al and Y, mean shifts from the blank were 0.37 V off, where predicting no shift gives 0.29, though the three came out in the measured order. From the stack with no layer, which wasn't the check's zero, they were 0.20 V off. The measured values were interpolated or scaled from other doses, and the other elements and quantities are unchecked at this one. No measured shift was compared for Tl.", "limits": "There is no silicon channel, gate metal or fixed charge, and the layer was put at the interface by hand. The potentials have no explicit long-range electrostatics. PET-MAD's energies favour large dipoles more than r²SCAN's do, so it probably exaggerates differences between layers. The slab's free faces can set its gap. The melt's height is fixed by an assumed volume for each oxide, which the added thickness mostly repeats.", "note": "This is one small glass. Its step scatters from glass to glass by 0.6 to 1.2 V, depending on the layer, so only the mean of many is a prediction. A state's shares are as the DFT code divides it among the atoms, and another division would give other shares.", "zero_of_the_shifts": "The blank only adds HfO₂ to HfO₂, which should shift nothing, yet its vacuum step lies 0.41 ± 0.05 V from that of the stack with no layer, for an unknown cause. So the zero of these shifts is unsure by about that much, and those from the blank were mostly more negative than the measured ones.", "threshold_shift_of_all_cells_V": {"mean": -1.462, "standard_error": 0.076, "cells": 119, "mean_from_the_stack_with_no_layer": -1.042}, "r2SCAN": {"vacuum_step_hafnia_less_silica_eV": -0.221, "slab_gap_eV": 2.73, "highest_filled_state_shares": {"O": 0.56, "Si": 0.01, "Hf": 0.03, "Tl": 0.4}, "lowest_empty_state_shares": {"O": 0.26, "Si": 0.01, "Hf": 0.02, "Tl": 0.71}, "threshold_shift_V": -1.387, "largest_force_left_eV_per_angstrom": 0.075, "dopants": {"Tl": {"effective_coordination_number": 3.26, "oxygen_bond_angstrom": 2.631, "share_of_its_oxygens_on_Si": 0.55, "share_of_its_oxygens_on_Hf": 0.59}}, "Si_O_Si_bridges": 42, "oxygens_on_one_Si": 11, "O_O_bonds": 0}, "structure_from_the_learned_potentials": {"cell_angstrom": [10.5, 10.5, 31.0], "elements": "O Si O O O O Si O O O Si O O O Si O O Si O Si O Si O O O Si O Si Si O Si Si O O O O Si O O O O O Si O O O O O Si Si Si Si O O O O O O O O Si O O Si Si Si O O Si O Si O Hf O O O Hf Hf Hf O O O Hf Hf O O O Hf Hf O O Hf O O O O Hf O O Hf Hf Hf O O O O O O Hf O Hf O O O O O Hf O Hf Hf O Hf O Hf O O O O O O Hf O Hf O O O O O Hf Hf O O O O Tl Tl Tl Tl Tl Tl Tl O O O Tl Tl Tl O O Tl Tl O", "tags": "101011110110010110111010100010111101110000100001001010100100000101101100222222211122122112121111122112221122211121212121212121212211221212111211111111111111111111", "positions_angstrom": [[7.757, 4.863, 14.965], [9.276, 6.598, 9.043], [10.459, 8.276, 11.27], [2.996, 5.014, 5.326], [8.166, 2.281, 11.23], [6.918, 7.023, 16.279], [0.756, 5.393, 12.9], [9.513, 0.098, 11.839], [1.563, 6.036, 7.056], [8.788, 6.359, 10.569], [0.55, 9.689, 11.736], [9.256, 2.443, 7.61], [2.486, 1.594, 9.05], [5.308, 5.892, 14.536], [8.118, 1.306, 7.499], [6.937, 10.498, 11.182], [4.18, 2.891, 12.945], [5.619, 5.34, 8.597], [1.296, 10.188, 10.393], [2.715, 0.317, 10.02], [5.542, 2.315, 10.743], [3.418, 9.474, 7.58], [1.742, 2.256, 13.817], [8.483, 7.932, 8.524], [9.638, 2.194, 13.463], [4.455, 5.193, 6.028], [5.246, 6.572, 5.666], [1.819, 4.564, 6.393], [6.499, 5.585, 15.644], [4.248, 5.209, 7.686], [0.335, 2.803, 14.451], [1.206, 3.481, 10.45], [9.935, 6.403, 12.923], [2.157, 6.047, 13.286], [0.328, 7.123, 8.989], [1.348, 9.78, 13.058], [7.883, 9.922, 12.393], [2.842, 3.397, 10.731], [0.644, 3.569, 8.897], [4.739, 2.2, 7.743], [10.146, 8.079, 6.615], [4.772, 8.794, 7.004], [9.284, 7.327, 11.785], [6.522, 4.073, 8.077], [7.016, 1.912, 6.465], [3.622, 9.763, 9.182], [6.17, 6.789, 8.124], [3.48, 0.888, 11.32], [5.922, 2.996, 6.986], [5.887, 7.631, 6.751], [6.929, 1.474, 10.471], [8.675, 8.676, 7.099], [7.58, 10.49, 13.803], [8.685, 10.321, 7.147], [0.368, 2.228, 11.088], [0.257, 4.085, 6.29], [2.465, 3.141, 6.914], [8.083, 8.304, 12.277], [2.119, 8.528, 7.433], [7.323, 1.287, 8.914], [10.026, 3.853, 7.743], [3.101, 0.407, 6.847], [5.366, 3.873, 5.726], [4.019, 2.432, 11.406], [0.922, 7.451, 7.496], [9.561, 1.807, 11.923], [0.286, 4.393, 14.076], [9.201, 5.213, 8.144], [3.247, 2.661, 14.355], [5.31, 5.356, 10.154], [3.167, 1.871, 7.594], [7.318, 8.254, 6.261], [9.678, 2.398, 24.145], [8.323, 9.402, 25.605], [3.073, 5.897, 25.615], [8.323, 5.897, 25.607], [9.691, 5.896, 24.138], [7.022, 4.145, 25.244], [9.691, 9.399, 24.136], [9.452, 9.89, 21.892], [8.032, 0.246, 19.806], [1.927, 2.672, 21.226], [1.776, 7.647, 25.245], [7.028, 7.648, 25.236], [3.101, 4.426, 19.132], [8.265, 0.662, 23.655], [5.873, 2.4, 25.673], [8.94, 6.312, 20.37], [1.952, 7.635, 21.628], [3.015, 4.14, 23.664], [0.187, 7.66, 20.318], [1.768, 0.65, 25.252], [9.986, 4.479, 19.88], [0.505, 0.355, 19.771], [7.193, 2.207, 21.566], [5.434, 4.128, 20.027], [0.925, 0.82, 21.62], [0.621, 2.398, 25.674], [5.544, 4.145, 23.86], [4.802, 5.234, 18.367], [3.458, 4.117, 21.12], [4.439, 5.898, 24.142], [0.295, 4.145, 23.862], [5.883, 5.903, 25.665], [8.366, 6.031, 18.465], [1.924, 5.473, 21.485], [3.027, 7.65, 23.661], [5.543, 0.652, 23.86], [4.426, 2.399, 24.152], [10.003, 2.302, 22.085], [9.596, 9.434, 19.771], [7.193, 5.804, 21.335], [5.884, 9.396, 25.666], [5.614, 6.93, 19.125], [5.554, 7.649, 23.848], [5.92, 4.599, 16.849], [7.022, 0.65, 25.244], [1.689, 9.534, 21.984], [4.438, 9.399, 24.144], [7.304, 7.892, 18.062], [3.064, 2.401, 25.633], [5.72, 7.415, 21.13], [8.266, 4.139, 23.656], [6.38, 3.946, 21.812], [0.632, 5.901, 25.669], [6.028, 9.336, 21.783], [3.072, 9.401, 25.616], [4.618, 2.765, 22.077], [0.295, 0.652, 23.861], [3.014, 0.661, 23.666], [3.408, 6.116, 15.031], [9.83, 5.743, 22.128], [1.77, 4.145, 25.251], [8.315, 2.4, 25.624], [7.841, 8.056, 20.162], [0.305, 7.648, 23.852], [3.058, 8.075, 15.123], [8.278, 7.65, 23.651], [7.502, 0.244, 21.705], [0.369, 4.085, 21.562], [3.697, 7.824, 20.828], [0.631, 9.395, 25.668], [3.599, 6.19, 17.044], [4.696, 5.691, 22.037], [9.489, 6.339, 15.713], [6.708, 4.868, 12.245], [5.867, 1.024, 18.731], [8.598, 0.274, 16.391], [3.732, 8.78, 17.677], [1.081, 9.318, 15.344], [2.078, 1.941, 17.442], [3.906, 1.462, 15.185], [9.104, 8.853, 17.893], [0.775, 4.774, 11.362], [1.202, 5.702, 18.198], [4.342, 9.751, 13.841], [8.434, 3.593, 18.038], [3.122, 4.053, 15.152], [6.127, 9.426, 17.701], [6.517, 2.255, 14.811], [3.309, 6.652, 10.709], [0.103, 2.486, 15.979]]}, "structure_after_r2SCAN": {"cell_angstrom": [10.5, 10.5, 31.0], "elements": "O Si O O O O Si O O O Si O O O Si O O Si O Si O Si O O O Si O Si Si O Si Si O O O O Si O O O O O Si O O O O O Si Si Si Si O O O O O O O O Si O O Si Si Si O O Si O Si O Hf O O O Hf Hf Hf O O O Hf Hf O O O Hf Hf O O Hf O O O O Hf O O Hf Hf Hf O O O O O O Hf O Hf O O O O O Hf O Hf Hf O Hf O Hf O O O O O O Hf O Hf O O O O O Hf Hf O O O O Tl Tl Tl Tl Tl Tl Tl O O O Tl Tl Tl O O Tl Tl O", "tags": "101011110110010110111010100010111101110000100001001010100100000101101100222222211122122112121111122112221122211121212121212121212211221212111211111111111111111111", "positions_angstrom": [[7.69, 4.853, 14.806], [9.276, 6.598, 9.043], [10.44, 8.248, 11.266], [2.996, 5.014, 5.326], [8.131, 2.247, 11.238], [6.859, 6.999, 16.13], [0.696, 5.368, 12.884], [9.478, 0.066, 11.794], [1.563, 6.036, 7.056], [8.778, 6.34, 10.551], [0.519, 9.675, 11.698], [9.256, 2.443, 7.61], [2.486, 1.594, 9.05], [5.242, 5.881, 14.394], [8.118, 1.306, 7.499], [6.905, 10.458, 11.133], [4.174, 2.861, 12.935], [5.619, 5.34, 8.597], [1.262, 10.162, 10.342], [2.69, 0.304, 10.013], [5.502, 2.269, 10.714], [3.418, 9.474, 7.58], [1.729, 2.217, 13.784], [8.483, 7.932, 8.524], [9.637, 2.134, 13.451], [4.455, 5.193, 6.028], [5.246, 6.572, 5.666], [1.819, 4.564, 6.393], [6.434, 5.566, 15.501], [4.248, 5.209, 7.686], [0.328, 2.765, 14.429], [1.179, 3.464, 10.458], [9.88, 6.375, 12.915], [2.095, 6.042, 13.235], [0.328, 7.123, 8.989], [1.315, 9.802, 13.016], [7.85, 9.891, 12.347], [2.812, 3.379, 10.742], [0.644, 3.569, 8.897], [4.739, 2.2, 7.743], [10.146, 8.079, 6.615], [4.772, 8.794, 7.004], [9.258, 7.306, 11.772], [6.522, 4.073, 8.077], [7.016, 1.912, 6.465], [3.622, 9.763, 9.182], [6.17, 6.789, 8.124], [3.431, 0.868, 11.325], [5.922, 2.996, 6.986], [5.887, 7.631, 6.751], [6.9, 1.45, 10.467], [8.675, 8.676, 7.099], [7.552, 10.451, 13.756], [8.685, 10.321, 7.147], [0.332, 2.2, 11.063], [0.257, 4.085, 6.29], [2.465, 3.141, 6.914], [8.045, 8.277, 12.227], [2.119, 8.528, 7.433], [7.323, 1.287, 8.914], [10.026, 3.853, 7.743], [3.101, 0.407, 6.847], [5.366, 3.873, 5.726], [3.992, 2.405, 11.406], [0.922, 7.451, 7.496], [9.535, 1.771, 11.911], [0.253, 4.348, 14.044], [9.201, 5.213, 8.144], [3.224, 2.638, 14.333], [5.299, 5.34, 10.144], [3.167, 1.871, 7.594], [7.318, 8.254, 6.261], [9.526, 2.279, 23.972], [8.171, 9.283, 25.433], [2.921, 5.779, 25.443], [8.171, 5.779, 25.434], [9.539, 5.778, 23.966], [6.87, 4.027, 25.072], [9.539, 9.28, 23.964], [9.305, 9.785, 21.722], [7.892, 0.14, 19.647], [1.801, 2.565, 21.037], [1.624, 7.529, 25.073], [6.876, 7.53, 25.064], [3.003, 4.32, 18.936], [8.113, 0.543, 23.483], [5.721, 2.281, 25.501], [8.797, 6.21, 20.218], [1.81, 7.53, 21.491], [2.863, 4.021, 23.492], [0.046, 7.559, 20.169], [1.616, 0.531, 25.08], [9.859, 4.382, 19.71], [0.39, 0.27, 19.616], [7.058, 2.099, 21.409], [5.337, 4.038, 19.856], [0.807, 0.73, 21.471], [0.469, 2.279, 25.502], [5.392, 4.027, 23.688], [4.724, 5.143, 18.224], [3.326, 4.005, 20.939], [4.287, 5.78, 23.97], [0.143, 4.027, 23.69], [5.731, 5.784, 25.492], [8.219, 5.944, 18.302], [1.794, 5.359, 21.296], [2.875, 7.531, 23.488], [5.391, 0.533, 23.688], [4.275, 2.281, 23.979], [9.877, 2.193, 21.914], [9.486, 9.342, 19.639], [7.061, 5.705, 21.187], [5.732, 9.278, 25.494], [5.495, 6.842, 18.992], [5.402, 7.531, 23.676], [5.839, 4.56, 16.677], [6.87, 0.532, 25.071], [1.543, 9.424, 21.826], [4.286, 9.281, 23.972], [7.178, 7.846, 17.94], [2.912, 2.282, 25.461], [5.586, 7.299, 21.0], [8.114, 4.02, 23.484], [6.247, 3.84, 21.659], [0.48, 5.783, 25.497], [5.876, 9.227, 21.626], [2.92, 9.282, 25.444], [4.481, 2.664, 21.901], [0.143, 0.534, 23.689], [2.862, 0.543, 23.493], [3.364, 6.111, 14.957], [9.699, 5.629, 21.954], [1.618, 4.026, 25.079], [8.163, 2.281, 25.452], [7.724, 7.961, 20.011], [0.154, 7.53, 23.68], [3.074, 8.079, 14.98], [8.126, 7.532, 23.479], [7.354, 0.14, 21.543], [0.231, 3.978, 21.401], [3.549, 7.702, 20.682], [0.479, 9.277, 25.495], [3.527, 6.186, 16.944], [4.561, 5.564, 21.87], [9.418, 6.334, 15.724], [6.767, 4.777, 12.318], [5.884, 1.0, 18.482], [8.76, 0.227, 16.16], [3.621, 8.73, 17.728], [1.199, 9.388, 15.324], [1.975, 1.907, 17.551], [3.891, 1.439, 15.16], [8.975, 8.776, 17.752], [0.718, 4.754, 11.346], [1.162, 5.794, 18.176], [4.422, 9.72, 13.797], [8.444, 3.489, 17.898], [3.085, 4.041, 15.093], [5.93, 9.337, 17.585], [6.368, 2.19, 15.071], [3.376, 6.67, 10.795], [0.09, 2.449, 15.957]]}, "run_times": ["melt and quench of 2 cells with the learned potential PET-MAD, 64 runs (162 atoms): 2,665 to 5,609 s each on 4 vCPUs (AMD EPYC, Intel Xeon).", "r²SCAN relaxation, 119 runs (162 atoms): 107 to 829 s each on 16 vCPUs (AMD EPYC, Intel Xeon).", "HSE06 single point, 4 runs (162 atoms): 426 to 900 s each on 16 vCPUs (AMD EPYC, Intel Xeon)."]}